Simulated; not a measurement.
{"formula": "Cr2CoNi3", "space_group": "P2/c", "property": "plasma frequency and Fermi velocity", "method": {"name": "r²SCAN", "program": "The DFT code and BoltzTraP2 26.3.1", "known_error": "In our tests on 28 metals, its plasma frequencies missed the measured ones by 13% in the median and were mostly too high, most of all in the magnets Fe and FeSn, at 1.7 and 2.6 times the measured."}, "notes": ["BoltzTraP2 interpolated the bands from 1142 irreducible k-points. The sums over the Fermi surface are at 300 K, without spin–orbit coupling. The plasma frequency is Drude's, unscreened. All electrons are taken to have one mean free path λ, which isn't calculated. Correlations that make electrons heavier are left out.", "These are the figures of the magnetic order that is given, and can change much with that order.", "The remaining notes are on the crystal's structure and ground state.", "r²SCAN puts the magnetic metals Cr, Fe and Co too low in energy beside many of their compounds, so one that has been made can seem unstable, most of all where that element is among its competing phases.", "r²SCAN can give a metal moments that are too large, or that the real one lacks, and can choose the wrong order.", "r²SCAN's large moments on Cr made several metals' volumes over 5% too large in our tests."], "values": {"plasma_frequency_eV": 2.1, "rms_fermi_velocity_1e5_m_per_s": 1.41, "resistivity_times_mean_free_path_1e-16_ohm_m2": 17.3, "lowest_plasma_frequency_eV": 1.76, "highest_plasma_frequency_eV": 2.36, "resistivity_times_mean_free_path_along_best_axis_1e-16_ohm_m2": 14.4, "resistivity_times_mean_free_path_along_worst_axis_1e-16_ohm_m2": 24.2}, "structure": {"cell": {"a": 4.362, "b": 7.546, "c": 4.397, "beta": 110.03}, "sites": [["Cr", "2e", 0, 0.0912, 0.25], ["Cr", "2f", 0.5, 0.5921, 0.25], ["Co", "2e", 0, 0.746, 0.25], ["Ni", "2e", 0, 0.4185, 0.25], ["Ni", "2f", 0.5, 0.2491, 0.25], ["Ni", "2f", 0.5, 0.9203, 0.25]], "relaxed_in": "r²SCAN", "starting_structure": "a calculated one from the Alexandria database"}, "ground_state": {"method": "r²SCAN", "program": "dft", "energy_above_hull_meV_per_atom": 107, "magnetic_order": "antiferromagnetic"}, "notes_on_the_results": {"notes": ["The plasma frequency is 2.36 eV at 14° from the normal to the ab plane, 2.15 at 14° from a and 1.76 along b, with a root mean square of 2.10. On their own k-mesh, these sums have 0.96 states per eV and atom at the Fermi level.", "The resistivity times λ is 14.4 × 10⁻¹⁶ Ω m² at 2° from the normal to the ab plane, 16.0 at 2° from a and 24.2 along b, with a harmonic mean of 17.3."]}, "run_times": {"this_property": ["r²SCAN single point with band energies, 8 runs (12 atoms, 660 k-points, spin-polarised): from 70 s (bands at 380 k-points) to 3.0 min (bands at 381 k-points) on 16 vCPUs, summing to 18 min.", "BoltzTraP2, band interpolation and Boltzmann transport, 3 runs (12 atoms, 18 bands): from 6 s (164 irreducible k-points) to 14 s (1,142 irreducible k-points) on 4 vCPUs (AMD EPYC), summing to 29 s.", "Together these used 4.9 vCPU-hours."]}}